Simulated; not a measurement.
{"formula": "Mo3Ga8", "space_group": "C2/m", "property": "Bader charges", "method": {"name": "r²SCAN, with Bader's analysis of the density", "program": "our DFT code", "known_error": "In our tests on over 100 crystals, our DFT code's and VASP's mean charges of an element differed by 0.01 e in the median, and by about 0.3 e at most, in perchlorates, where our DFT code's match a calculation with all the electrons."}, "notes": ["Sites are numbered by element in the order of the structure's list, and are given only where an element's atoms differ by 0.05 e or more.", "A Bader charge is not an oxidation state: in a salt it's usually smaller, and in an alloy it also counts how the atoms share the space.", "Our own script averages the atoms' charges, and gives any maximum of the density on a bond between two like atoms of a non-metal or metalloid to those atoms.", "Electrons between the atoms, as in an electride, count as an atom's unless the density has a maximum there."], "values": {"mean_charges_e": {"Mo": 0.09, "Ga": -0.03}, "charges_of_unlike_sites_e": {"Ga1": -0.01, "Ga2": -0.08, "Ga3": -0.01, "Ga4": -0.04}, "mean_basin_volumes_Å3": {"Mo": 16.8, "Ga": 14.4}}, "structure": {"cell": {"a": 9.225, "b": 3.623, "c": 10.027, "beta": 99.28}, "sites": [["Mo", "2a", 0, 0, 0], ["Mo", "4i", 0.0948, 0, 0.6601], ["Ga", "4i", 0.1855, 0, 0.2797], ["Ga", "4i", 0.2723, 0, 0.911], ["Ga", "4i", 0.3683, 0, 0.5415], ["Ga", "4i", 0.4619, 0, 0.1782]], "relaxed_in": "r²SCAN", "starting_structure": "a calculated one from the Alexandria database"}, "ground_state": {"method": "r²SCAN", "program": "our DFT code", "energy_above_hull_meV_per_atom": 31, "magnetic_order": "none"}, "run_times": {"this_property": ["Our DFT code, r²SCAN single point with Bader charges (11 atoms, 540 k-points): 20 s on 16 vCPUs (AMD EPYC)."]}}